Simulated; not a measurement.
{"formula": "MoRh4Pt7", "space_group": "P-1", "property": "magnetic ground state among collinear orders", "method": {"name": "r²SCAN", "program": "dft", "known_error": "On metals with no moment on V to Ni or in an f shell in our tests, it told rightly whether a magnet has a net moment or is an antiferromagnet in 4 of 7, gave moments to 7 of 18 that have no magnetic order, and made weak magnets' moments several times too large. Its competing phases and elements may have used any of our builds. Put on one zero, their energies agreed within 0.13 meV per atom in nine of ten, but about one magnetic run in fifty ended in another state."}, "notes": ["The values leave out spin–orbit coupling."], "values": {"magnetic_order": "none", "kind_of_order_is_decided_in_this_method": true, "net_moment_μB_per_formula_unit": 0.0}, "structure": {"cell": {"a": 4.777, "b": 5.493, "c": 7.276, "alpha": 100.92, "beta": 108.99, "gamma": 90.03}, "sites": [["Mo", "1a", 0, 0, 0], ["Rh", "2i", 0.1685, 0.4137, 0.6626], ["Rh", "2i", 0.3333, 0.8341, 0.3288], ["Pt", "1c", 0, 0.5, 0], ["Pt", "2i", 0.1602, 0.9178, 0.6662], ["Pt", "2i", 0.3271, 0.3319, 0.3287], ["Pt", "2i", 0.4992, 0.7527, 1]], "relaxed_in": "r²SCAN", "starting_structure": "a calculated one from the Alexandria database"}, "ground_state": {"method": "r²SCAN", "program": "dft", "energy_above_hull_meV_per_atom": 43}, "notes_on_the_results": {"notes": ["No lower state came from starting with parallel or opposed spins."]}}